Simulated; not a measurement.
{"formula": "LaHfTaIr2", "space_group": "I-4m2", "property": "relaxed structure and formation energy", "method": {"name": "r²SCAN", "program": "dft", "known_error": "On alloys and other crystals with few anions or none in our tests, it missed measured formation enthalpies by 0.05 eV per atom and volumes by 1.5% on average. Its competing phases and elements may have used any of our builds. Put on one zero, their energies agreed within 0.13 meV per atom in nine of ten, but about one magnetic run in fifty ended in another state."}, "notes": ["A learned potential took the relaxation's first steps, and DFT finished it. No distortion of lower symmetry was looked for, except any that an order of spins or orbitals brings, so the crystal may be unstable against one.", "The values with spin–orbit coupling rest on a further run, with no atom moved. All the others leave it out.", "The hull is built from a list of measured and predicted phases of these elements, in the same method. Most of those were relaxed by a learned potential and then loosely by DFT, which in a few left the potential's cell as it was.", "In our tests the cohesive energies of 22 transition metals missed by 0.4 eV per atom on average, and a compound carries its elements' errors in proportion.", "The states at the Fermi level are averaged over about 0.1 eV.", "Our list of phases has no other structure of this formula, so none was compared."], "structure": {"cell": {"a": 4.496, "c": 10.759}, "sites": [["La", "2a", 0, 0, 0], ["Hf", "2c", 0, 0.5, 0.25], ["Ta", "2d", 0, 0.5, 0.75], ["Ir", "4e", 0, 0, 0.3758]], "relaxed_in": "r²SCAN", "before_relaxation": {"source": "a calculated one from the Alexandria database", "space_group": "I-4m2", "cell": {"a": 4.505, "c": 10.824}, "sites": [["La", "2a", 0, 0, 0], ["Hf", "2c", 0, 0.5, 0.25], ["Ta", "2d", 0, 0.5, 0.75], ["Ir", "4e", 0, 0, 0.3759]]}}, "values": {"formation_energy_eV_per_atom": -0.804, "energy_above_hull_meV_per_atom": 9, "cohesive_energy_eV_per_atom": 7.3, "band_gap_eV": 0.0, "states_at_fermi_level_per_eV_per_atom": 0.56, "unenhanced_sommerfeld_coefficient_mJ_per_K2_per_mol_of_atoms": 1.33, "density_g_per_cm3": 13.48, "volume_Å3_per_atom": 21.74, "magnetic_order": "none", "formation_energy_with_spin_orbit_eV_per_atom": -0.813, "band_gap_with_spin_orbit_eV": 0.0, "states_at_fermi_level_with_spin_orbit_per_eV_per_atom": 0.58, "dimensions_of_bonding": 3, "is_polar": false, "nearest_neighbours_Å": {"Hf–Ir": 2.62, "Ta–Ir": 2.62, "La–Ir": 3.45}, "neighbours": {"La": "8 Ir at 3.45 Å, 4 Hf at 3.51 Å and 4 Ta at 3.51 Å", "Hf": "4 Ir at 2.62 Å, 4 Ta at 3.18 Å and 4 La at 3.51 Å [distorted cuboctahedron]", "Ta": "4 Ir at 2.62 Å, 4 Hf at 3.18 Å and 4 La at 3.51 Å [distorted cuboctahedron]", "Ir": "2 Hf at 2.62 Å, 2 Ta at 2.62 Å, 1 Ir at 2.67 Å and 4 La at 3.45 Å"}, "lowest_mixture_of_other_formulas": [{"formula": "HfIr", "space_group": "Cmcm", "share_of_atoms": 0.4, "formation_energy_eV_per_atom": -1.053, "structure_is_by_analogy": true}, {"formula": "Ta3Ir", "space_group": "Pm-3n", "share_of_atoms": 0.267, "formation_energy_eV_per_atom": -0.542, "structure_is_by_analogy": true}, {"formula": "La5Ir3", "space_group": "P4/ncc", "share_of_atoms": 0.178, "formation_energy_eV_per_atom": -0.729, "structure_is_from": "the Materials Project"}, {"formula": "La4Ir3", "space_group": "I-43d", "share_of_atoms": 0.156, "formation_energy_eV_per_atom": -0.76, "structure_is_by_analogy": true}], "energy_above_that_mixture_meV_per_atom": 9}, "notes_on_the_results": {"notes": ["The formation energy is relative to double hcp La, hcp Hf, bcc Ta and fcc Ir.", "No lower state came from starting with parallel or opposed spins."]}, "run_times": {"relaxation_and_ground_state": ["The learned potential PET-MAD, first guess at the structure, which DFT may not use (5 atoms): 11 s on 4 vCPUs (AMD EPYC).", "r²SCAN single point, 8 runs: from 7 s (5 atoms, 288 k-points, light settings) to 44 s (10 atoms, 144 k-points, spin-polarised, light settings) on 4 vCPUs (AMD EPYC), summing to 2.5 min.", "r²SCAN single point (10 atoms, 144 k-points, spin-polarised, light settings): 18 s on 16 vCPUs (AMD EPYC).", "r²SCAN relaxation (5 atoms, 400 k-points, 5 steps): 17 s on 4 vCPUs (AMD EPYC).", "r²SCAN relaxation (5 atoms, 864 k-points, 5 steps): 11 s on 16 vCPUs (AMD EPYC).", "r²SCAN single point with band energies (5 atoms, 400 k-points, bands at 184 k-points): 16 s on 4 vCPUs (AMD EPYC).", "r²SCAN single point with density of states (5 atoms, 243 k-points, 1,944-point k-mesh for the density of states): 22 s on 4 vCPUs (AMD EPYC).", "r²SCAN+SOC single point with density of states (5 atoms, 243 k-points, 1,944-point k-mesh for the density of states): 23 s on 16 vCPUs (AMD EPYC).", "Together these used 28 vCPU-minutes."]}}